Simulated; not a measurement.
{"formula": "Hf2Ru3Sn", "space_group": "P4/mmm", "property": "Bader charges", "method": {"name": "r²SCAN, with Bader's analysis of the density", "program": "our DFT code", "known_error": "In our tests on over 100 crystals, our DFT code's and VASP's mean charges of an element differed by 0.01 e in the median, and by about 0.3 e at most, in perchlorates, where our DFT code's match a calculation with all the electrons."}, "notes": ["Sites are numbered by element in the order of the structure's list, and are given only where an element's atoms differ by 0.05 e or more.", "A Bader charge is not an oxidation state: in a salt it's usually smaller, and in an alloy it also counts how the atoms share the space.", "Our own script averages the atoms' charges, and gives any maximum of the density on a bond between two like atoms of a non-metal or metalloid to those atoms.", "Electrons between the atoms, as in an electride, count as an atom's unless the density has a maximum there.", "The values leave out spin–orbit coupling."], "values": {"mean_charges_e": {"Hf": 1.63, "Ru": -1.25, "Sn": 0.5}, "charges_of_unlike_sites_e": {"Ru1": -1.53, "Ru2": -1.11}, "mean_basin_volumes_Å3": {"Hf": 12.6, "Ru": 19.6, "Sn": 16.1}}, "structure": {"cell": {"a": 3.242, "c": 9.534}, "sites": [["Hf", "2g", 0, 0, 0.1696], ["Ru", "1c", 0.5, 0.5, 0], ["Ru", "2h", 0.5, 0.5, 0.3341], ["Sn", "1b", 0, 0, 0.5]], "relaxed_in": "r²SCAN", "starting_structure": "a calculated one from the Alexandria database"}, "ground_state": {"method": "r²SCAN", "program": "our DFT code", "energy_above_hull_meV_per_atom": 92, "magnetic_order": "none"}, "run_times": {"this_property": ["Our DFT code, r²SCAN single point with Bader charges (6 atoms, 864 k-points): 28 s on 4 vCPUs (Intel Xeon)."]}}